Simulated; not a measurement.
{"formula": "LaCo2AsN", "space_group": "Cmcm", "property": "vacancy", "of": {"defect": "N vacancy", "charge": 0}, "method": {"name": "r²SCAN supercell, relaxed in a fixed cell", "program": "dft", "known_error": "In 25 pure metals the vacancy's energy was 0.3 eV from the measured one on average and up to 1.1 eV off; no alloy or metallic compound was checked, and of magnetic compounds only two oxides, whose O vacancies were 0.3 and 0.9 eV too high."}, "notes": ["It is in an antiferromagnetic supercell of 60 atoms that repeats every 10.6 Å.", "In the compound the chemical potential of N is at most its element's, and wherever it is lower, the vacancy costs less by as much.", "The remaining notes are on the crystal's structure and ground state.", "r²SCAN can give a metal moments that are too large, or that the real one lacks, and can choose the wrong order.", "r²SCAN puts the magnetic metals Cr, Fe and Co too low in energy beside many of their compounds, so this crystal's energy above the hull may be too high."], "structure": {"cell": {"a": 3.768, "b": 11.085, "c": 7}, "sites": [["La", "4c", 0, 0.4581, 0.25], ["Co", "8f", 0, 0.1671, 0.0521], ["As", "4c", 0, 0.7306, 0.25], ["N", "4a", 0, 0, 0]], "relaxed_in": "r²SCAN", "starting_structure": "a calculated one from the Materials Project"}, "values": {"formation_energy_with_its_atom_put_in_its_element_eV": 2.18, "the_same_with_no_atom_moved_eV": 2.34, "element_as": "N₂ molecules", "change_of_net_moment_muB": 0.6}, "ground_state": {"method": "r²SCAN", "program": "dft", "energy_above_hull_meV_per_atom": 19, "magnetic_order": "antiferromagnetic"}, "notes_on_the_results": {"notes": ["Relaxing moves the nearest atoms: 2 Co by 0.33 Å outwards.", "The vacancy is set against the supercell relaxed without it, which lies 0.04 eV under the undistorted crystal. A learned potential (PET-OMat) gave DFT its first guess, and found no other low minimum by pushing the atoms around this vacancy. From the undistorted crystal, DFT reached the same energy."]}, "run_times": {"this_property": ["The learned potential PET-OMat, relaxations of a supercell with a vacancy (59 atoms, 1 defect position): 39 s on 16 vCPUs (AMD EPYC).", "r²SCAN relaxation in a fixed cell, 3 runs (16 k-points, spin-polarised): from 69 s (60 atoms, 5 steps) to 2.2 min (59 atoms, 9 steps) on 16 vCPUs (AMD EPYC), summing to 4.7 min.", "r²SCAN single point, 4 runs (spin-polarised): from 41 s (10 atoms, 1,152 k-points) to 5.9 min (60 atoms, 192 k-points) on 16 vCPUs (AMD EPYC), summing to 13 min.", "r²SCAN single point (10 atoms, 96 k-points, spin-polarised): 21 s on 4 vCPUs (AMD EPYC).", "Together these used 5.0 vCPU-hours.", "Its runs, timed or not, include those on the perfect crystal, but not any shared ones behind its element's energy."]}}